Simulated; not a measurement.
{"formula": "TiVMoRh", "space_group": "F-43m", "property": "relaxed structure and formation energy", "method": {"name": "r²SCAN", "program": "dft", "known_error": "On alloys and other crystals with few anions or none in our tests, it missed measured formation enthalpies by 0.05 eV per atom and volumes by 1.5% on average. Its competing phases and elements may have used any of our builds. Put on one zero, their energies agreed within 0.13 meV per atom in nine of ten, but about one magnetic run in fifty ended in another state."}, "notes": ["A learned potential took the relaxation's first steps, and DFT finished it. No distortion of lower symmetry was looked for, except any that an order of spins or orbitals brings, so the crystal may be unstable against one.", "The hull is built from a list of measured and predicted phases of these elements, in the same method. Most of those were relaxed by a learned potential and then loosely by DFT, which in a few left the potential's cell as it was.", "In our tests the cohesive energies of 22 transition metals missed by 0.4 eV per atom on average, and a compound carries its elements' errors in proportion.", "The states at the Fermi level are averaged over about 0.1 eV.", "The formation energy is relative to ω-Ti (lower in r²SCAN than its usual form), bcc V, bcc Mo and fcc Rh.", "Our list of phases has no other structure of this formula, so none was compared."], "values": {"formation_energy_eV_per_atom": -0.439, "energy_above_hull_meV_per_atom": 52, "cohesive_energy_eV_per_atom": 5.55, "band_gap_eV": 0.0, "states_at_fermi_level_per_eV_per_atom": 0.39, "unenhanced_sommerfeld_coefficient_mJ_per_K2_per_mol_of_atoms": 0.92, "density_g_per_cm3": 8.6, "volume_Å3_per_atom": 14.37, "magnetic_order": "none", "dimensions_of_bonding": 3, "is_polar": false, "nearest_neighbours_Å": {"Ti–Mo": 2.65, "Ti–Rh": 2.65, "V–Mo": 2.65}, "neighbours": {"Ti": "4 Mo at 2.65 Å, 4 Rh at 2.65 Å and 6 V at 3.06 Å", "V": "4 Mo at 2.65 Å, 4 Rh at 2.65 Å and 6 Ti at 3.06 Å", "Mo": "4 Ti at 2.65 Å, 4 V at 2.65 Å and 6 Rh at 3.06 Å", "Rh": "4 Ti at 2.65 Å, 4 V at 2.65 Å and 6 Mo at 3.06 Å"}, "lowest_mixture_of_other_formulas": [{"formula": "V6Mo5Rh", "space_group": "Immm", "share_of_atoms": 0.474, "formation_energy_eV_per_atom": -0.216, "structure_is_from": "Alexandria"}, {"formula": "Ti4MoRh3", "space_group": "I4/mmm", "share_of_atoms": 0.421, "formation_energy_eV_per_atom": -0.732, "structure_is_by_analogy": true}, {"formula": "Ti9Rh11", "space_group": "I4/m", "share_of_atoms": 0.088, "formation_energy_eV_per_atom": -0.842, "structure_is_from": "our own calculations"}, {"formula": "V3Rh", "space_group": "Pm-3n", "share_of_atoms": 0.018, "formation_energy_eV_per_atom": -0.365, "structure_is_from": "the Materials Project"}], "energy_above_that_mixture_meV_per_atom": 52}, "structure": {"cell": {"a": 6.126}, "sites": [["Ti", "4a", 0, 0, 0], ["V", "4b", 0.5, 0.5, 0.5], ["Mo", "4c", 0.25, 0.25, 0.25], ["Rh", "4d", 0.75, 0.75, 0.75]], "relaxed_in": "r²SCAN", "before_relaxation": {"source": "a calculated one from the Alexandria database", "space_group": "F-43m", "cell": {"a": 6.161}, "sites": [["Ti", "4a", 0, 0, 0], ["V", "4b", 0.5, 0.5, 0.5], ["Mo", "4c", 0.25, 0.25, 0.25], ["Rh", "4d", 0.75, 0.75, 0.75]]}}, "notes_on_the_results": {"notes": ["No lower state came from starting with parallel or opposed spins."]}, "run_times": {"relaxation_and_ground_state": ["The learned potential PET-OMat, first guess at the structure, which DFT may not use (4 atoms): 6 s on 4 vCPUs (Intel Xeon).", "r²SCAN single point, 7 runs: from 5 s (4 atoms, 8×8×8 k-mesh, spin-polarised, light settings) to 20 s (8 atoms, 256 k-points, spin-polarised, light settings) on 4 vCPUs (AMD EPYC), summing to 74 s.", "r²SCAN relaxation, 2 runs (4 atoms, 4 steps): 9 s (9×9×9 k-mesh) and 11 s (15×15×15 k-mesh) on 4 vCPUs (AMD EPYC).", "r²SCAN single point with band energies (4 atoms, 9×9×9 k-mesh, bands at 132 k-points): 7 s on 4 vCPUs (AMD EPYC).", "Together these used 7.1 vCPU-minutes."]}}